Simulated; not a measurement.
{"formula": "Cu2Ag7", "space_group": "I4/mmm", "property": "plasma frequency and Fermi velocity", "method": {"name": "r²SCAN", "program": "The DFT code and BoltzTraP2 26.3.1", "known_error": "In our tests on 28 metals, its plasma frequencies missed the measured ones by 13% in the median and were mostly too high, most of all in the magnets Fe and FeSn, at 1.7 and 2.6 times the measured."}, "notes": ["BoltzTraP2 interpolated the bands from 6786 irreducible k-points. The sums over the Fermi surface are at 300 K, without spin–orbit coupling. The plasma frequency is Drude's, unscreened. All electrons are taken to have one mean free path λ, which isn't calculated. Correlations that make electrons heavier are left out.", "The remaining notes are on the crystal's structure and ground state.", "Another structure of this formula, one from OQMD in space group I4/mmm too but with its atoms arranged differently, lies 22 meV per atom below the crystal."], "structure": {"cell": {"a": 2.895, "c": 34.324}, "sites": [["Cu", "4e", 0, 0, 0.4497], ["Ag", "2a", 0, 0, 0], ["Ag", "4e", 0, 0, 0.1005], ["Ag", "4e", 0, 0, 0.2201], ["Ag", "4e", 0, 0, 0.3396]], "relaxed_in": "r²SCAN", "starting_structure": "a calculated one from the Open Quantum Materials Database"}, "values": {"plasma_frequency_eV": 8.66, "rms_fermi_velocity_1e5_m_per_s": 13.2, "resistivity_times_mean_free_path_1e-16_ohm_m2": 8.84, "lowest_plasma_frequency_eV": 8.59, "highest_plasma_frequency_eV": 8.82, "resistivity_times_mean_free_path_along_best_axis_1e-16_ohm_m2": 8.73, "resistivity_times_mean_free_path_along_worst_axis_1e-16_ohm_m2": 9.07}, "ground_state": {"method": "r²SCAN", "program": "dft", "energy_above_hull_meV_per_atom": 58, "magnetic_order": "none"}, "notes_on_the_results": {"notes": ["The plasma frequency is 8.59 eV in the ab plane and 8.82 along c, with a root mean square of 8.66. On their own k-mesh, these sums have 0.26 states per eV and atom at the Fermi level.", "The resistivity times λ is 8.73 × 10⁻¹⁶ Ω m² in the ab plane and 9.07 along c, with a harmonic mean of 8.84."]}, "run_times": {"this_property": ["r²SCAN single point with band energies (9 atoms, 400 k-points, bands at 63 k-points): 30 s on 4 vCPUs (Intel Xeon).", "r²SCAN single point with band energies, 21 runs (9 atoms, 400 k-points): from 14 s (bands at 320 k-points) to 28 s (bands at 754 k-points) on 16 vCPUs, summing to 7.6 min.", "BoltzTraP2, band interpolation and Boltzmann transport, 5 runs (9 atoms, 9 bands): from 15 s (63 irreducible k-points) to 84 s (2,346 irreducible k-points) on 4 vCPUs (AMD EPYC), summing to 2.8 min.", "BoltzTraP2, band interpolation and Boltzmann transport (9 atoms, 9 bands, 6,786 irreducible k-points): 4.5 min on 32 vCPUs (AMD EPYC).", "Together these used 4.7 vCPU-hours."]}}